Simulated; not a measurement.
{"formula": "Na3Hg2PdO6", "space_group": "C2/m", "property": "magnetic ground state among collinear orders", "method": {"name": "r²SCAN", "program": "dft", "known_error": "On oxides and halides that come out as metals without a U in our tests, it told rightly whether a magnet has a net moment or is an antiferromagnet in 25 of 44, and gave moments to 32 of 38 that have no magnetic order. Its competing phases and elements may have used any of our builds. Put on one zero, their energies agreed within 0.13 meV per atom in nine of ten, but about one magnetic run in fifty ended in another state."}, "notes": ["The moments are spins alone, and a site's is that within a sphere whose radius is about 0.4 of its atom's shortest bond.", "A label such as O1 counts that element's sites, in the structure's order.", "The values with spin–orbit coupling rest on a further run, with no atom moved and the spins started along c. All the others leave it out.", "Without a U, r²SCAN can turn an insulating oxide or halide with moments into a metal.", "r²SCAN can give a metal moments that are too large, or that the real one lacks, and can choose the wrong order."], "caution": "Some of these results are doubtful; see the notes after them.", "values": {"magnetic_order": "antiferromagnetic", "kind_of_order_is_decided_in_this_method": false, "net_moment_μB_per_formula_unit": 0.0, "site_moments_μB": {"Hg": [0.09, -0.09], "Pd": [0.04, -0.04], "O1": [0.16, -0.16], "O2": [0.13, -0.13]}, "with_spin_orbit": {"sizes_of_spin_moments_μB": {"O": 0.14}}, "without_it_on_the_same_k_points": {"sizes_of_spin_moments_μB": {"O": 0.14}}, "list_of_orders": [{"order": "the ground state's order (spins opposed in all of the O1–O1 pairs at 3.54 Å and all at 5.28 Å)", "energy_meV_per_magnetic_atom": -2.6}, {"order": "spins opposed in none of the O1–O1 pairs at 3.54 Å and all at 5.28 Å", "energy_meV_per_magnetic_atom": -2.1}, {"order": "spins opposed in all of the O1–O1 pairs at 3.54 Å and none at 5.28 Å", "energy_meV_per_magnetic_atom": -1.0}, {"order": "parallel spins", "energy_meV_per_magnetic_atom": 0}]}, "structure": {"cell": {"a": 5.957, "b": 9.757, "c": 5.762, "beta": 114.04}, "sites": [["Na", "2a", 0, 0, 0], ["Na", "4g", 0, 0.3327, 0], ["Hg", "4h", 0, 0.1719, 0.5], ["Pd", "2d", 0, 0.5, 0.5], ["O", "4i", 0.2747, 0, 0.6832], ["O", "8j", 0.2079, 0.3519, 0.7335]], "relaxed_in": "r²SCAN", "starting_structure": "a calculated one from the Alexandria database"}, "ground_state": {"method": "r²SCAN", "program": "dft", "energy_above_hull_meV_per_atom": 72}, "notes_on_the_results": {"notes": ["By their coarse meshes of k-points, the list's energies can be several meV off.", "The magnetic order is undecided, since the lowest states are too close to rank with confidence. One of them has a net moment of 1.0 μB per formula unit, and the values are for another. Spins are opposed in 2/3 of the Hg–Hg pairs at 3.35 Å.", "This is the lowest state found from 13 collinear starts. The list's distances and energies, per Hg, are from rougher runs with fewer k-points, on the structure relaxed from parallel spins. With the full k-points, and relaxed only where that promised a gain, this state lies 1.2 meV per Hg below parallel spins. Relaxing this order promised next to no gain, so its structure is the one to which the parallel start relaxed. The list leaves out the state without moments, which lies at +30."]}}